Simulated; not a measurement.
{"formula": "VS2", "space_group": "P-3m1", "property": "plasma frequency and Fermi velocity", "method": {"name": "r²SCAN+rVV10", "program": "The DFT code and BoltzTraP2 26.3.1", "known_error": "In our tests on 28 metals, its plasma frequencies missed the measured ones by 13% in the median and were mostly too high, most of all in the magnets Fe and FeSn, at 1.7 and 2.6 times the measured."}, "notes": ["BoltzTraP2 interpolated the bands from 1121 irreducible k-points. The sums over the Fermi surface are at 300 K, without spin–orbit coupling. The plasma frequency is Drude's, unscreened. All electrons are taken to have one mean free path λ, which isn't calculated. Correlations that make electrons heavier are left out.", "These are the figures of the magnetic order that is given, and can change much with that order.", "The remaining notes are on the crystal's structure and ground state.", "A real form can lie above another if it is made at high pressure or temperature. DFT can also misrank two forms, as r²SCAN puts rutile above anatase, and hcp Co above bcc.", "r²SCAN+rVV10 can give a metal moments that are too large, or that the real one lacks, and can choose the wrong order."], "caution": "Some of these results are doubtful; see the notes after them.", "structure": {"cell": {"a": 3.257, "c": 5.746}, "sites": [["V", "1a", 0, 0, 0], ["S", "2d", "1/3", "2/3", 0.2472]], "relaxed_in": "r²SCAN+rVV10", "starting_structure": "a calculated one from the Materials Project"}, "values": {"plasma_frequency_eV": 0.6, "rms_fermi_velocity_1e5_m_per_s": 1.78, "resistivity_times_mean_free_path_1e-16_ohm_m2": 335, "lowest_plasma_frequency_eV": 0.3, "highest_plasma_frequency_eV": 0.7, "resistivity_times_mean_free_path_along_best_axis_1e-16_ohm_m2": 253, "resistivity_times_mean_free_path_along_worst_axis_1e-16_ohm_m2": 949, "spin_polarisation_of_current_percent": 18}, "ground_state": {"method": "r²SCAN+rVV10", "program": "dft", "energy_above_hull_meV_per_atom": 27, "magnetic_order": "ferromagnetic", "kind_of_order_is_decided_in_this_method": false}, "notes_on_the_results": {"notes": ["The plasma frequency is 0.70 eV in the ab plane and 0.30 along c, with a root mean square of 0.60.", "The resistivity times λ is 253 × 10⁻¹⁶ Ω m² in the ab plane and 949 along c, with a harmonic mean of 335.", "The mean plasma frequency is 0.46 eV for the majority spin and 0.38 eV for the minority spin, which add in squares. In these sums the two spins have 0.05 and 0.02 states per eV and atom, with root-mean-square velocities of 1.67 and 2.00 × 10⁵ m/s. With one relaxation time, the current's spin polarisation is 18%, in favour of the majority spin.", "These figures aren't quite converged: between the two densest k-meshes that were used, the lowest, the middle and the highest plasma frequency differ by 0.02, 0.04 and 0.04 eV, and their root mean square by 5%.", "A check of the slopes at some points suggests that the interpolation makes the plasma frequency about 3% too high.", "In this method it has few carriers, whose number rests on a slight overlap of the bands, so these figures are only rough.", "The remaining notes are on the crystal's structure and ground state.", "Another structure of this formula, one from the Materials Project in space group P6_3/mmc, lies 13 meV per atom below the crystal.", "The magnetic order is undecided, since the lowest states are too close to rank with confidence.", "The V ions lie on a symmetry axis and, by a rough count from the net moment, may have their d level partly filled, and no run started from a Jahn–Teller distortion that alternates from ion to ion. So r²SCAN+rVV10 could have missed a gap that needs such a distortion, or an order of the orbitals or charges.", "The ground state's bands, in r²SCAN+rVV10, touch or overlap only slightly, and that functional can close a real gap."]}, "run_times": {"this_property": ["r²SCAN+rVV10 single point with band energies, 5 runs (3 atoms, 4,800 k-points, spin-polarised): from 10 s (bands at 415 k-points) to 15 s (bands at 161 k-points) on 16 vCPUs, summing to 57 s.", "BoltzTraP2, band interpolation and Boltzmann transport, 3 runs (3 atoms, 6 bands): from 5 s (161 irreducible k-points) to 10 s (1,121 irreducible k-points) on 4 vCPUs (AMD EPYC), summing to 20 s.", "Together these used 17 vCPU-minutes."]}}